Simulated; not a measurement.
{"formula": "Cu6Sn5", "space_group": "C2/c", "property": "the elastic constants, and the bulk, shear and Young's moduli", "method": {"name": "small strains, starting from the crystal as relaxed in BLYP", "program": "our DFT code", "run_in": "BLYP", "as_run": ["Our DFT code strained the relaxed crystal, in BLYP."], "in_general": "The cell is strained slightly along each independent direction, its atoms are relaxed, and the elastic constants are read from the stresses, in the ground state's own method and magnetic order. The moduli are Hill's means for a dense polycrystal at 0 K. They say how a perfect crystal gives at first, and nothing of when it yields or breaks. Our DFT code, VASP or ABINIT gives the forces and stresses, and our own scripts fit the constants to them. Outside our DFT code they also relax the atoms, and they correct VASP's stress for its cutoff."}, "notes": ["Our DFT code strained the relaxed crystal, in BLYP."], "values": {"bulk_modulus_in_GPa": 60, "shear_modulus_in_GPa": 23, "Young's_modulus_in_GPa": 61}, "structure": {"cell": {"a": 11.413, "b": 7.582, "c": 10.25, "beta": 98.55}, "sites": [["Cu", "4a", 0, 0, 0], ["Cu", "4e", 0, 0.1657, 0.25], ["Cu", "8f", 0.1024, 0.4759, 0.2057], ["Cu", "8f", 0.1933, 0.0065, 0.8925], ["Sn", "4e", 0, 0.8037, 0.25], ["Sn", "8f", 0.1083, 0.3361, 0.4718], ["Sn", "8f", 0.212, 0.1564, 0.144]], "relaxed_in": "BLYP", "starting_structure": "a measured one from the Crystallography Open Database"}, "notes_on_the_results": {"notes": ["Elastic constants in GPa (atoms relaxed under strains of about 2%, x along a and y in the plane of a and b): C₁₁ = 95.9, C₁₂ = 40.9, C₁₃ = 45.1, C₂₂ = 94.9, C₂₃ = 46.5, C₃₃ = 86.7, C₄₄ = 18.7, C₅₅ = 25.4, C₆₆ = 24.0, C₁₅ = −7.4, C₂₅ = 1.3, C₃₅ = 2.0, C₄₆ = 0.3.", "A polycrystal, by Hill's mean: bulk modulus 60.2 GPa, shear modulus 22.9 GPa, Young's modulus 61.0 GPa, Poisson's ratio 0.33."]}, "run_times": {"this_calculation": ["Our DFT code, BLYP relaxation in a fixed cell for the elastic constants, 8 runs (22 atoms, 320 k-points): from 2.5 min (4 steps) to 12 min (6 steps) on 16 vCPUs, summing to 53 min."]}}